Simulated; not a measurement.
{"material": "amorphous SiO₂/largely crystalline HfO₂ with an oxide layer of Sc", "family": "dipole layers between amorphous silica and largely crystalline hafnia", "design": {"dopant": "Sc", "codopant": null, "share": 50}, "added_cations_1e14_per_cm2": {"Sc": 7.26}, "method": "Learned potentials made this structure. NEP89 quenched the two films, and PET-MAD relaxed them, and then, with every mass set to 25 u, melted the middle of the stack at 5000 K, held it at 3200 K for 4.5 ps, cooled it to 1400 K in 9 ps and then to 100 K, and relaxed it. r²SCAN at 500 eV (PAW, Γ point, dipole correction) then relaxed it for up to 12 steps, towards 0.12 eV/Å. Atoms tagged 0 stayed where the potentials put them, and those tagged 2 moved as one body. The undoped stacks' and crystalline oxides' values were calculated beforehand in the DFT code, with the same PAW files. A threshold shift is the vacuum step of a blank, which is the same stack with a layer of HfO₂, less this stack's.", "check_against_measurements": "This method missed its check: for six elements, differences between mean shifts were 0.32 V off, where 0.25 was allowed and predicting no change gives 0.44. That supports a large change's direction, and not its size. The other quantities are unchecked. Measured with Sc alone, in other stacks: −0.05 V for a whole film of its oxide, with fixed charge taken out (Adachi et al., ECS Transactions 11(4), 157, 2007).", "limits": "There is no silicon channel, gate metal or fixed charge, and the layer was put at the interface by hand. The potentials have no explicit long-range electrostatics. PET-MAD's energies favour large dipoles more than r²SCAN's do, so it probably exaggerates differences between layers. The slab's free faces can set its gap. The melt's height is fixed by an assumed volume for each oxide, which the added thickness mostly repeats.", "note": "This is one small glass. Its step scatters from glass to glass by 0.6 to 1.2 V, depending on the layer, so only the mean of many is a prediction. A state's shares are as the DFT code divides it among the atoms, and another division would give other shares.", "zero_of_the_shifts": "The blank only adds HfO₂ to HfO₂, which should shift nothing, yet its vacuum step lies 0.26 ± 0.05 V from that of the stack with no layer, for an unknown cause. So the zero of these shifts is unsure by about that much, and those from the blank were mostly more negative than the measured ones. This layer's mean shift is negative from the blank and positive from the stack with no layer, so the calculation doesn't show which way it moves a threshold.", "threshold_shift_of_all_cells_V": {"mean": -0.062, "standard_error": 0.065, "cells": 127, "mean_from_the_stack_with_no_layer": 0.209}, "r2SCAN": {"vacuum_step_hafnia_less_silica_eV": -1.886, "slab_gap_eV": 3.913, "highest_filled_state_shares": {"O": 0.94, "Si": 0.0, "Hf": 0.03, "Sc": 0.02}, "lowest_empty_state_shares": {"O": 0.32, "Si": 0.0, "Hf": 0.33, "Sc": 0.35}, "threshold_shift_V": 0.269, "largest_force_left_eV_per_angstrom": 0.112, "dopants": {"Sc": {"effective_coordination_number": 4.68, "oxygen_bond_angstrom": 2.066, "share_of_its_oxygens_on_Si": 0.32, "share_of_its_oxygens_on_Hf": 0.77}}, "Si_O_Si_bridges": 40, "oxygens_on_one_Si": 16, "O_O_bonds": 0}, "structure_from_the_learned_potentials": {"cell_angstrom": [10.5, 10.5, 29.0], "elements": "O O O O Si O Si O O O O O Si O O Si Si Si O Si Si O O O Si O Si O O Si O O O Si O O O O O Si Si O O Si O O O O O Si Si O O O O O O Si Si O Si O O O Si Si O O Si O O Si O O Hf Hf O O O O O O O O O Hf Hf O Hf O Hf Hf Hf Hf O O Hf O Hf O O O O O O O O Hf Hf O Hf Hf Hf O O O Hf O O O O O O Hf O Hf O O O O O O Hf Hf O O O Hf O O O O Hf Hf O O O O Sc O Sc Sc O O Sc O O O Sc O Sc O Sc Sc", "tags": "10110000110111101011100100001110110111110001000101110100000011100101001011211212112221121211122221221211121222221122222121121111121221211112221211111111111111111111", "positions_angstrom": [[2.73, 7.767, 10.512], [8.443, 6.073, 7.908], [6.687, 5.278, 12.401], [5.629, 10.394, 12.165], [9.724, 2.888, 8.39], [2.887, 0.908, 8.094], [4.263, 3.494, 7.062], [10.034, 6.24, 5.898], [0.771, 9.358, 10.143], [6.421, 3.52, 15.066], [4.219, 4.968, 6.395], [8.647, 6.042, 10.638], [3.456, 1.827, 9.344], [4.839, 6.305, 10.716], [3.072, 3.637, 14.959], [7.697, 0.242, 5.92], [5.168, 0.345, 15.779], [8.454, 5.959, 6.275], [6.838, 1.845, 10.936], [2.758, 3.854, 11.296], [5.073, 5.401, 12.047], [3.634, 6.554, 8.257], [2.22, 6.694, 6.093], [7.993, 8.697, 12.682], [1.938, 1.7, 7.008], [7.77, 4.581, 5.685], [6.352, 8.117, 6.179], [4.83, 7.526, 6.035], [7.484, 4.057, 9.514], [5.943, 0.504, 10.74], [8.621, 3.615, 11.778], [3.028, 2.708, 6.306], [8.909, 8.778, 9.064], [8.64, 5.215, 9.239], [8.655, 2.882, 7.202], [9.138, 2.014, 9.642], [4.642, 5.999, 13.497], [1.81, 3.922, 12.596], [2.387, 9.976, 12.099], [8.0, 2.814, 10.49], [7.491, 9.409, 8.562], [9.236, 10.458, 5.476], [0.541, 7.594, 7.993], [7.703, 3.552, 16.082], [6.641, 9.567, 5.447], [3.904, 3.24, 8.654], [10.012, 4.357, 9.024], [6.713, 9.894, 9.865], [6.643, 8.289, 7.762], [3.411, 6.45, 9.882], [8.288, 5.188, 11.997], [0.708, 7.972, 12.31], [7.672, 0.173, 7.554], [0.526, 3.593, 14.919], [0.144, 10.117, 7.761], [0.609, 8.67, 5.592], [5.844, 3.1, 6.891], [0.024, 8.908, 8.841], [0.727, 7.261, 6.393], [7.322, 1.73, 5.367], [1.799, 4.27, 14.201], [2.525, 2.421, 10.552], [2.527, 5.14, 10.305], [1.306, 0.767, 5.836], [0.179, 10.134, 6.13], [1.72, 8.768, 11.315], [0.671, 2.4, 7.809], [9.043, 5.893, 13.214], [3.73, 6.478, 6.659], [7.495, 7.1, 5.633], [4.627, 0.94, 9.942], [7.357, 3.101, 6.274], [5.467, 7.437, 18.275], [0.122, 8.931, 19.925], [7.463, 7.153, 23.205], [6.977, 6.942, 19.561], [2.01, 8.652, 15.084], [8.611, 1.903, 23.632], [6.547, 10.365, 15.047], [8.937, 3.654, 21.82], [2.193, 1.924, 19.388], [7.257, 3.531, 17.65], [3.361, 5.399, 23.63], [0.963, 3.65, 21.627], [0.924, 8.902, 23.585], [0.752, 0.305, 19.348], [9.556, 7.799, 13.316], [8.612, 8.901, 23.633], [3.325, 7.105, 14.872], [6.212, 3.655, 21.62], [6.057, 3.6, 19.411], [0.07, 2.099, 16.134], [0.958, 7.066, 19.425], [7.464, 3.653, 23.206], [3.367, 8.906, 23.629], [6.171, 8.904, 23.574], [4.803, 8.905, 22.099], [1.821, 5.896, 14.386], [10.055, 8.904, 22.11], [3.366, 1.904, 23.628], [4.774, 9.42, 16.489], [3.682, 3.653, 21.812], [8.004, 7.227, 17.771], [6.752, 7.573, 14.971], [7.33, 10.179, 17.685], [3.687, 7.154, 21.82], [8.682, 2.313, 15.804], [4.802, 1.905, 22.099], [7.466, 0.152, 23.206], [0.922, 1.905, 23.587], [10.054, 1.904, 22.112], [2.216, 3.652, 23.209], [6.856, 0.101, 19.505], [2.362, 10.202, 18.111], [8.936, 7.156, 21.814], [6.166, 5.404, 23.577], [2.216, 7.153, 23.21], [6.213, 7.152, 21.618], [0.965, 7.156, 21.626], [4.402, 3.672, 18.042], [3.686, 0.156, 21.812], [10.219, 2.017, 20.024], [5.0, 1.979, 20.031], [2.221, 0.153, 23.211], [2.852, 7.602, 19.446], [3.752, 8.764, 18.14], [8.255, 5.072, 15.795], [7.656, 5.008, 19.689], [10.396, 0.452, 17.572], [0.919, 5.408, 23.578], [4.879, 10.041, 19.24], [8.609, 5.406, 23.629], [4.8, 5.403, 22.101], [1.244, 3.672, 19.492], [6.17, 1.906, 23.573], [0.95, 0.555, 15.146], [10.371, 5.289, 19.955], [4.055, 5.742, 18.077], [0.397, 7.475, 17.56], [8.939, 0.153, 21.82], [0.965, 0.152, 21.63], [6.214, 0.152, 21.62], [6.213, 9.117, 13.53], [10.05, 5.406, 22.105], [7.538, 2.07, 19.696], [3.214, 7.192, 16.886], [9.659, 8.204, 15.283], [5.143, 1.479, 16.952], [4.63, 3.306, 15.961], [5.106, 5.44, 19.881], [2.685, 10.224, 13.996], [6.765, 8.595, 16.774], [4.332, 3.982, 11.791], [0.058, 3.384, 17.86], [9.377, 6.639, 16.551], [4.264, 8.613, 13.848], [2.215, 5.229, 18.777], [4.894, 5.466, 16.148], [0.6, 9.365, 16.285], [4.095, 0.936, 14.746], [6.373, 5.655, 14.744], [7.466, 8.8, 20.054], [8.868, 3.435, 19.165], [3.892, 1.308, 18.585]]}, "structure_after_r2SCAN": {"cell_angstrom": [10.5, 10.5, 29.0], "elements": "O O O O Si O Si O O O O O Si O O Si Si Si O Si Si O O O Si O Si O O Si O O O Si O O O O O Si Si O O Si O O O O O Si Si O O O O O O Si Si O Si O O O Si Si O O Si O O Si O O Hf Hf O O O O O O O O O Hf Hf O Hf O Hf Hf Hf Hf O O Hf O Hf O O O O O O O O Hf Hf O Hf Hf Hf O O O Hf O O O O O O Hf O Hf O O O O O O Hf Hf O O O Hf O O O O Hf Hf O O O O Sc O Sc Sc O O Sc O O O Sc O Sc O Sc Sc", "tags": "10110000110111101011100100001110110111110001000101110100000011100101001011211212112221121211122221221211121222221122222121121111121221211112221211111111111111111111", "positions_angstrom": [[2.76, 7.73, 10.505], [8.443, 6.073, 7.908], [6.726, 5.179, 12.348], [5.664, 10.337, 12.178], [9.724, 2.888, 8.39], [2.887, 0.908, 8.094], [4.263, 3.494, 7.062], [10.034, 6.24, 5.898], [0.781, 9.316, 10.155], [6.554, 3.361, 15.067], [4.219, 4.968, 6.395], [8.666, 6.016, 10.639], [3.457, 1.821, 9.342], [4.862, 6.246, 10.702], [3.126, 3.402, 14.978], [7.697, 0.242, 5.92], [5.357, 0.19, 15.782], [8.454, 5.959, 6.275], [6.847, 1.816, 10.94], [2.776, 3.808, 11.28], [5.111, 5.299, 11.999], [3.634, 6.554, 8.257], [2.22, 6.694, 6.093], [8.066, 8.601, 12.659], [1.938, 1.7, 7.008], [7.77, 4.581, 5.685], [6.352, 8.117, 6.179], [4.83, 7.526, 6.035], [7.492, 4.035, 9.519], [5.937, 0.483, 10.755], [8.674, 3.556, 11.758], [3.028, 2.708, 6.306], [8.908, 8.783, 9.066], [8.637, 5.205, 9.232], [8.655, 2.882, 7.202], [9.146, 1.988, 9.622], [4.693, 5.847, 13.468], [1.882, 3.87, 12.616], [2.421, 9.875, 12.129], [8.012, 2.774, 10.48], [7.491, 9.409, 8.562], [9.236, 10.458, 5.476], [0.541, 7.594, 7.993], [7.857, 3.396, 16.057], [6.641, 9.567, 5.447], [3.904, 3.24, 8.654], [10.012, 4.357, 9.024], [6.69, 9.884, 9.855], [6.643, 8.289, 7.762], [3.429, 6.412, 9.876], [8.333, 5.122, 11.973], [0.74, 7.863, 12.293], [7.672, 0.173, 7.554], [0.583, 3.443, 14.907], [0.144, 10.117, 7.761], [0.609, 8.67, 5.592], [5.844, 3.1, 6.891], [0.024, 8.908, 8.841], [0.727, 7.261, 6.393], [7.322, 1.73, 5.367], [1.883, 4.116, 14.235], [2.481, 2.399, 10.518], [2.537, 5.113, 10.318], [1.306, 0.767, 5.836], [0.179, 10.134, 6.13], [1.735, 8.702, 11.312], [0.671, 2.4, 7.809], [9.064, 5.808, 13.215], [3.73, 6.478, 6.659], [7.495, 7.1, 5.633], [4.607, 0.936, 9.986], [7.357, 3.101, 6.274], [5.711, 7.263, 18.232], [0.402, 8.766, 19.909], [7.749, 6.994, 23.18], [7.228, 6.775, 19.512], [2.137, 8.481, 15.101], [8.897, 1.744, 23.608], [6.709, 10.222, 14.996], [9.223, 3.496, 21.795], [2.455, 1.78, 19.355], [7.466, 3.404, 17.639], [3.647, 5.241, 23.605], [1.249, 3.492, 21.602], [1.21, 8.744, 23.56], [1.016, 0.146, 19.331], [9.604, 7.698, 13.318], [8.898, 8.742, 23.608], [3.461, 6.937, 14.888], [6.498, 3.496, 21.595], [6.291, 3.444, 19.377], [0.2, 1.928, 16.117], [1.214, 6.892, 19.398], [7.75, 3.494, 23.181], [3.653, 8.748, 23.604], [6.457, 8.746, 23.549], [5.089, 8.746, 22.074], [1.928, 5.726, 14.504], [10.341, 8.745, 22.086], [3.652, 1.745, 23.604], [4.994, 9.265, 16.498], [3.968, 3.494, 21.787], [8.226, 7.039, 17.715], [6.818, 7.411, 14.904], [7.527, 10.008, 17.644], [3.973, 6.995, 21.795], [8.808, 2.126, 15.802], [5.088, 1.746, 22.074], [7.752, -0.007, 23.181], [1.208, 1.746, 23.562], [10.34, 1.746, 22.087], [2.502, 3.493, 23.184], [7.128, -0.078, 19.479], [2.618, 10.034, 18.148], [9.222, 6.998, 21.789], [6.452, 5.245, 23.552], [2.502, 6.994, 23.185], [6.499, 6.993, 21.593], [1.251, 6.997, 21.601], [4.635, 3.528, 18.012], [3.972, -0.003, 21.788], [10.491, 1.871, 20.003], [5.27, 1.812, 20.006], [2.507, -0.006, 23.186], [3.122, 7.387, 19.432], [4.001, 8.592, 18.15], [8.4, 4.91, 15.748], [7.908, 4.852, 19.68], [10.613, 0.278, 17.591], [1.205, 5.249, 23.553], [5.146, 9.848, 19.274], [8.895, 5.247, 23.604], [5.086, 5.244, 22.076], [1.484, 3.503, 19.456], [6.456, 1.747, 23.548], [1.088, 0.384, 15.15], [10.627, 5.127, 19.932], [4.267, 5.585, 18.054], [0.601, 7.291, 17.544], [9.225, -0.006, 21.795], [1.251, -0.006, 21.605], [6.5, -0.006, 21.595], [6.281, 9.01, 13.483], [10.336, 5.248, 22.08], [7.8, 1.904, 19.663], [3.42, 7.061, 16.893], [9.748, 8.025, 15.302], [5.359, 1.328, 16.951], [4.747, 3.124, 15.928], [5.356, 5.282, 19.852], [2.81, 10.064, 14.016], [6.994, 8.409, 16.713], [4.37, 3.888, 11.717], [0.278, 3.212, 17.823], [9.612, 6.406, 16.525], [4.358, 8.472, 13.846], [2.431, 5.064, 18.724], [4.98, 5.299, 16.064], [0.722, 9.178, 16.28], [4.235, 0.771, 14.798], [6.485, 5.489, 14.678], [7.756, 8.625, 20.01], [9.111, 3.276, 19.158], [4.144, 1.11, 18.592]]}, "run_times": ["melt and quench of 2 cells with the learned potential PET-MAD, 64 runs (164 atoms): 3,988 to 5,623 s each on 4 vCPUs (AMD EPYC).", "r²SCAN relaxation, 127 runs (164 atoms): 100 to 1,087 s each on 16 vCPUs (AMD EPYC, Intel Xeon).", "HSE06 single point, 4 runs (164 atoms): 388 to 533 s each on 16 vCPUs (AMD EPYC)."]}